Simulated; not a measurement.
{"formula": "SrEr2S4", "space_group": "Pnma", "property": "band gap", "method": {"name": "HSE06, without phonons or spin–orbit coupling", "program": "our DFT code", "known_error": "In our tests on six semiconductors with 4f electrons in the core, HSE06's gap was narrower than the measured one, mostly an edge of absorption, by 0.35 eV on average and by up to 0.6."}, "notes": ["Real 4f levels can lie within the gap, and absorb light below it.", "The remaining notes are on the crystal's structure and ground state.", "Er is calculated as trivalent, with its 4f electrons held in the core, so their moment and levels are left out. Its PAW file is pslibrary's, regenerated with an added f projector that was set by agreement with VASP."], "structure": {"cell": {"a": 11.975, "b": 3.95, "c": 14.222}, "sites": [["Sr", "4c", 0.2412, 0.25, 0.1627], ["Er", "4c", 0.0649, 0.25, 0.3895], ["Er", "4c", 0.0819, 0.25, 0.8999], ["S", "4c", 0.0867, 0.25, 0.5773], ["S", "4c", 0.2941, 0.25, 0.8288], ["S", "4c", 0.3722, 0.25, 0.5276], ["S", "4c", 0.475, 0.25, 0.2841]], "relaxed_in": "r²SCAN", "starting_structure": "a calculated one from the Materials Project"}, "values": {"band_gap_eV": 2.72, "gap_type": "direct", "valence_top_at": "Γ", "conduction_bottom_at": "Γ", "least_direct_gap_eV": 2.72}, "measured": ["Measured: band gap 3.54 eV (orthorhombic)."], "ground_state": {"method": "r²SCAN", "program": "our DFT code", "energy_above_hull_meV_per_atom": 0, "band_gap_eV": 2.2, "magnetic_order_without_4f_moments": "none"}, "run_times": {"this_property": ["Our DFT code, HSE06 single point with band energies (28 atoms, 12 k-points, bands at 2 k-points): 3.1 min on 32 vCPUs (AMD EPYC)."]}}